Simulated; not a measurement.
{"formula": "Sc2Rh5GeB2", "space_group": "P4/mbm", "property": "optical response and colour of a metal", "method": {"name": "r²SCAN", "program": "dft", "known_error": "In our tests on 21 metals, its reflectance near 633 nm missed the measured one by 4 percentage points in the median, but by 19 to 28 in copper, TiN and AuAl₂, and in an earlier test by 38 in VN."}, "notes": ["The spectrum is that of independent particles, without local fields or spin–orbit coupling. The free electrons' damping isn't calculated, but taken as 0.1 eV. The transitions between bands are smeared by 0.1 eV, and their lifetimes, which would smooth peaks and dips, are left out.", "A reflectance is a flat surface's at normal incidence, and the colour is that of its mirror reflection in daylight. They and ε are means over polarisations. The film is free-standing and has that mean ε, and the sunlight is AM1.5G. The sphere is far smaller than the wavelength, and a value for a range is a mean over photon energy.", "The lowest plasmon is taken as the first energy at which ε₁ rises through zero with an ε₂ under 2, or under 5 if that zero is sharp. The strongest peak of energy loss can lie far higher. Over 8 eV ε₁ often grazes zero, so the plasmon can be many eV wide, and another zero could have counted. Its energy hasn't been tested against measurement."], "values": {"unscreened_plasma_energy_of_free_electrons_eV": 2.95, "least_unscreened_plasma_energy_over_polarisations_eV": 1.61, "polarisation_of_plasmon_and_onset": "along c", "lowest_plasmon_eV": 13.51, "interband_onset_eV": null, "reflectance_percent": {"450 nm": 45, "550 nm": 50, "633 nm": 48, "650 nm": 48}, "permittivity_at_633_nm": {"ε1": 7.0, "ε2": 19}, "interband_ε2": {"0.5 eV": 53, "0.75 eV": 44, "1 eV": 29, "1.25 eV": 22, "1.5 eV": 21, "2 eV": 18, "3 eV": 14, "5 eV": 13}, "colour_CIELAB": {"L*": 75, "a*": -4, "b*": 4, "C*": 5}, "sunlight_absorbed_by_an_opaque_piece_percent": 47, "daylight_through_a_10_nm_film_percent": 23, "width_of_hyperbolic_range_eV": 0.0, "absorption_of_a_small_sphere_in_water_um2_per_um3": {"400 to 700 nm": 13, "700 to 1350 nm": 5.0}, "mean_interband_ε2_from_800_to_2500_nm": 33}, "structure": {"cell": {"a": 9.141, "c": 3.144}, "sites": [["Sc", "4g", 0.1742, 0.6742, 0], ["Rh", "2c", 0, 0.5, 0.5], ["Rh", "8j", 0.0717, 0.2152, 0.5], ["Ge", "2a", 0, 0, 0], ["B", "4g", 0.3761, 0.8761, 0]], "relaxed_in": "r²SCAN", "starting_structure": "a calculated one from the Materials Cloud three-dimensional crystals database, as copied in the data set Massive Atomic Diversity"}, "ground_state": {"method": "r²SCAN", "program": "dft", "energy_above_hull_meV_per_atom": 0, "magnetic_order": "none"}, "notes_on_the_results": {"notes": ["The free electrons' plasma energy is 2.95 eV (1.6 across c and 4.6 along c). The plasmon is given for light polarised along c, where the crystal conducts best. That polarisation's ε₁ first rises through zero at 1.78 eV, but with an ε₂ of 14 that is too damped to count as a plasmon. The lowest zero that is sharp, or has little loss, is the plasmon at 13.51 eV.", "Up to 8 eV, the mean ε₂ of the transitions between bands has local peaks of 53 at 0.6 eV and 16 at 4.2 eV. For light polarised along c, the ε₂ of the transitions between bands is already over 1 at 0.3 eV, the lowest energy that is looked at, so no onset is given. A clear window, in which it stays under 1 just above the plasmon, is looked for only where the plasmon lies under 5 eV.", "At 633 nm, depending on the polarisation, it reflects 51% across c and 41% along c, a contrast of 10 points.", "The absorption of a small sphere of it in water has no strong, clear peak between 0.5 and 5 eV, but rises to 39 μm² per μm³ by 5 eV. The sphere's plasmon needs ε₁ near −3.5 and a small ε₂.", "From 0.3 eV, the lowest energy that is looked at, to 1.78 eV, ε₁ is negative for one polarisation and positive for another, and that is the widest of several such stretches. But to count as hyperbolic it has to be larger in size than ε₂ in both, and no such range is 0.05 eV wide. Within that stretch it comes nearest at 0.36 eV, where ε is 36 + 48i across c and −84 + 80i along c."]}, "run_times": {"this_property": ["r²SCAN single point with independent-particle optics (20 atoms, 224 k-points, 153 empty bands): 59 min on 4 vCPUs (AMD EPYC)."]}}